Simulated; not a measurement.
{"formula": "KBaEuWO6", "space_group": "F-43m", "property": "band gap", "method": {"name": "HSE06, without phonons or spin–orbit coupling", "program": "dft", "known_error": "We have no test on trivalent europium, whose empty 4f level may set the gap, and in our tests on three chalcogenides of divalent europium, whose gaps start from 4f levels, HSE06 was 1 to 1.5 eV narrower than the measured gap."}, "notes": ["The least direct gap is taken within one spin.", "HSE06's band edges were sought on its k-mesh, at points where the ground state's bands lie at or near their edges, and where its own levels pointed to a narrower gap. So a place that symmetry doesn't fix is usually taken from those bands, and is only rough.", "Spin–orbit coupling, which is left out, splits a partly filled f shell, and may change this gap markedly.", "Coordinates of k are in the reciprocal axes of the conventional cell.", "The remaining notes are on the crystal's structure and ground state.", "r²SCAN puts Eu's filled 4f levels too high, which narrows the gap of a compound of divalent Eu or closes it, and its volume can be 5% too small. It also binds trivalent Eu too weakly, by about 0.6 eV for each Eu atom beyond its usual error, in our test against measurement.", "r²SCAN can choose the wrong magnetic order, or give one to a crystal that really has none."], "caution": "The crystal's structure or ground state is in some doubt; see the notes after the results.", "values": {"band_gap_eV": 3.35, "gap_type": "indirect", "valence_top_at": "Γ", "conduction_bottom_at": "L", "least_direct_gap_eV": 3.53, "least_direct_gap_at": "near k = (0.25, 0.25, 0.25)", "band_gap_with_spin_orbit_eV": null}, "structure": {"cell": {"a": 8.423}, "sites": [["K", "4a", 0, 0, 0], ["Ba", "4b", 0.5, 0.5, 0.5], ["Eu", "4c", 0.25, 0.25, 0.25], ["W", "4d", 0.75, 0.75, 0.75], ["O", "24g", 0.5215, 0.25, 0.25]], "relaxed_in": "r²SCAN", "starting_structure": "a calculated one from the Materials Project"}, "ground_state": {"method": "r²SCAN", "program": "dft", "energy_above_hull_meV_per_atom": 10, "band_gap_eV": 0.5, "band_gap_with_spin_orbit_eV": 0.45, "magnetic_order": "ferromagnetic", "kind_of_order_is_decided_in_this_method": false}, "notes_on_the_results": {"notes": ["Both edges belong to the majority spin.", "HSE06 with spin–orbit coupling isn't set up here for magnets. The change that the coupling makes in r²SCAN would leave a gap of 3.30 eV, but what it does to this partly filled shell there needn't hold in HSE06.", "The remaining notes are on the crystal's structure and ground state.", "Its Eu has a moment of about 6 μB, which marks it as trivalent, or nearly so. The real trivalent ion has no moment in its ground state, since its orbital moment, which is left out here, cancels its spin. r²SCAN also puts its one empty majority-spin 4f level at or just above the Fermi level, which closes any real gap or makes it far too narrow.", "The magnetic order is undecided, since the lowest states are too close to rank with confidence.", "A distortion to a lower symmetry strains the crystal by up to 0.5% and shifts atoms by up to 0.01 Å, which is averaged out in the structure that is given."]}, "run_times": {"this_property": ["HSE06 single point (10 atoms, 4×4×4 k-mesh, spin-polarised): 21 s on 16 vCPUs (Intel Xeon)."]}}